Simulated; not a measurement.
{"formula": "HgCdSe2", "space_group": "I-42d", "property": "Pockels effect", "method": {"name": "r²SCAN perturbation theory for χ⁽²⁾, the Raman tensors and the Born charges, and r²SCAN+rVV10 finite displacements for the vibrations at Γ, in a clamped cell at 0 K and at low optical frequency", "program": "The DFT code, with our own scripts for combining those by Veithen, Gonze and Ghosez's formula", "known_error": "The error of these figures isn't known, since our tests against measurement counted no such run."}, "notes": ["If spin–orbit coupling, which this response leaves out, makes the real gap narrower than r²SCAN's is without it, the electrons' response is probably larger, and if it closes or inverts the gap these values don't hold.", "The remaining notes are on the crystal's structure and ground state.", "The ground state's two gaps alone don't show whether spin–orbit coupling has inverted the bands."], "caution": "Some of these results are doubtful; see the notes after them.", "structure": {"cell": {"a": 6.117, "c": 12.268}, "sites": [["Hg", "4a", 0, 0, 0], ["Cd", "4b", 0, 0, 0.5], ["Se", "8d", 0.2531, 0.25, 0.125]], "relaxed_in": "r²SCAN+rVV10", "starting_structure": "a calculated one from the Alexandria database"}, "values": {"largest_r_pm_per_V": null, "largest_n3r_pm_per_V": null, "largest_n3r_over_the_permittivity_along_the_field_pm_per_V": null}, "ground_state": {"method": "r²SCAN+rVV10", "program": "dft", "energy_above_hull_meV_per_atom": 17, "magnetic_order": "none"}, "notes_on_the_results": {"notes": ["This run failed a check, so its figures are only in these notes, as calculated, and aren't given as values. In r²SCAN+rVV10 the gap is only 0.16 eV, under our limit of 0.3 eV, below which a response of third order may be far off. In r²SCAN+rVV10 the least direct gap is only 0.16 eV, under our limit of 0.7 eV, below which a response of third order depends strongly on the gap, and may not be converged. In r²SCAN+rVV10 the least direct gap is only 0.16 eV, under our limit of 0.3 eV, below which the response to a field may not be converged.", "The electrons' response keeps r²SCAN's own gap, which is about 0.2 eV on its k-mesh, though a mesh can miss the band edges. The cell is clamped, as above its acoustic resonances, so the part that a piezoelectric strain adds is left out.", "r in pm/V, with its electrons' and its ions' parts in brackets, and x, y and z along a, b and c: r₆₃ = −15.8 (−10.3, −5.55), r₄₁ = −12.1 (−10.2, −1.89), and symmetry gives the rest.", "The largest coefficient for any polarisation of the light and direction of the field is 16.0 pm/V, for light polarised at θ = 69° from z and φ = 45° from x, and a field at θ = 30° from z and φ = 45° from x. The clamped permittivity along that field is 18.1.", "Of that coefficient, taken as positive, the electrons give +11.2 pm/V and the ions +4.81. The ions' largest part comes from the vibration at 29 cm⁻¹ (+3.99 pm/V, with its kinetic energy 41% on Hg, 39% on Cd and 20% on Se).", "The electrons' refractive index n at low frequency is 3.182 for light polarised across c and 3.189 along it. A field E changes the refractive index n by −n³rE/2.", "The product n³r reaches 516 pm/V, for about the same light and field as r.", "The ratio of n³r to the clamped permittivity along the field reaches 28.9 pm/V, for light polarised at θ = 61° from z and φ = 45° from x, and a field at θ = 45° from z and φ = 45° from x. There n is 3.184, the clamped permittivity is 17.7, and r is 15.8 pm/V, of which the electrons give +11.7 pm/V and the ions +4.14. The ions' largest parts come from the vibrations at 29 cm⁻¹ (+2.88 pm/V, with its kinetic energy 41% on Hg, 39% on Cd and 20% on Se) and 45 cm⁻¹ (+0.51 pm/V, with 54% on Cd, 24% on Se and 22% on Hg).", "The remaining notes are on the crystal's structure and ground state.", "In r²SCAN+rVV10, a gap as narrow as this crystal's is often half the real one, or less."]}, "run_times": {"this_property": ["r²SCAN DFPT Raman tensors and χ⁽²⁾ with their ground state (8 atoms, 4×4×4 k-mesh, 8×8×8 k-mesh for the density and further k-points of its own for the field's response): 43 min on 16 vCPUs (Intel Xeon).", "r²SCAN+rVV10 finite-difference Γ-point phonons with their ground state (8 atoms, 200 k-points): 91 s on 16 vCPUs (Intel Xeon).", "r²SCAN DFPT permittivity and Born charges with their ground state (8 atoms, 200 k-points, 8×8×8 k-mesh for the density and further k-points of its own for the field's response): 86 s on 16 vCPUs (Intel Xeon).", "Together these used 12 vCPU-hours."]}}